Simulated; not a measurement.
{"formula": "Ba2Sr3As4", "space_group": "P2_1/c", "property": "point defect", "of": {"defect": "Te on As's site", "site": ["As", "4e", 0.3954, 0.5349, 0.6785]}, "method": {"name": "DD-RSH-CAM supercell at one k-point, with the atoms held where r²SCAN+rVV10 left them after a search in PBEsol, and corrected for its size", "program": "VASP 6.6.1, with our DFT code for the band gap and the permittivities, and pydefect 0.10.1 for the correction", "known_error": "Seventeen donors' levels were 0.19 eV from measured ones on average, but the six deeper than 0.1 eV were 0.4 off and the worst 1.7."}, "notes": ["Only the nearest neighbours are listed, so longer bonds may be left out."], "caution": "Some of these results are doubtful; see the notes after them.", "structure": {"cell": {"a": 8.911, "b": 8.352, "c": 8.284, "beta": 114.13}, "sites": [["Ba", "4e", 0.3058, 0.1785, 0.4529], ["Sr", "2a", 0, 0, 0], ["Sr", "4e", 0.2854, 0.6516, 0.288], ["As", "4e", 0.003, 0.1085, 0.6097], ["As", "4e", 0.3954, 0.5349, 0.6785]], "relaxed_in": "r²SCAN+rVV10", "starting_structure": "a guess, made by putting other elements into another crystal's structure, and relaxing or resizing it with learned potentials"}, "values": {"host_band_gap_eV": 1.4, "stable_charges": null, "transition_levels": [{"charges": "+1/-1", "above_valence_band_eV": null, "below_conduction_band_eV": null}]}, "ground_state": {"method": "r²SCAN+rVV10", "program": "our DFT code", "energy_above_hull_meV_per_atom": 0, "magnetic_order": "none"}, "notes_on_the_results": {"notes": ["Charges from +1 to −1 were calculated, in a supercell of 54 atoms whose images lie 11.8 Å apart. There, at one k-point, VASP relaxed ten defect structures with PBEsol, and then, with r²SCAN+rVV10, the best at each charge that the defect held. A relaxation stops, often at its first step in the second functional, once it is predicted to gain under 4 meV more in the first or 8 meV in the second, and that gain is counted. One that runs out of steps may have up to 50 meV left. The size correction (after Kumagai and Oba) uses a static permittivity of 18 to 21 by axis. Of two sites it is on the one that is lowest at a charge of +1, by 0.88 eV in PBEsol. Its other charges were started only there, and on another site its levels may differ.", "VASP then ran DD-RSH-CAM on two of the defect's structures and on the perfect cell, with the atoms held. Those are the states that were stable in r²SCAN or might become so, and the hybrid hasn't tested any other charge. The valence-band top is the perfect cell's highest level, moved by r²SCAN's step from its k-point to the true top, and the gap of 1.4 eV is DD-RSH-CAM's by our DFT code. DD-RSH-CAM's share of exact exchange falls from 100% at short range to 12% at long range, which is the inverse of the crystal's electronic permittivity, and is half way between at 0.4 Å.", "The study in r²SCAN has these doubts. At a charge of −1, but for the move of the conduction-band bottom to HSE06's, electrons are bound hardly more deeply than in the perfect crystal, if at all, and may lie on the host. So that charge isn't counted. Whether a charge more negative than +1 is stable isn't known, since that turns on an energy that this method can't give. The hybrid ran only on its structures, so a level beside a charge of −1 isn't settled here either.", "As the Fermi level rises through the gap, the defect's charge seems to go from +1 to −1. (+1/−1) isn't settled: at a charge of 0, its electron might trap itself in so polar a crystal, and no distortion that would trap it was calculated. Whatever that state's energy, the charges +1 and −1 cross 0.89 eV above the valence-band top and 0.51 eV below the conduction-band bottom, so the donor level is at least that deep. The charge of −1 may not be stable at all, since the state at a charge of 0 may lie lower.", "Counting from the valence-band top, the study from r²SCAN+rVV10's energies, in HSE06's gap of 1.3 eV, has (+1/−1) unsettled at 0.74 eV. Not all of that study's levels are settled.", "At a charge of +1, it has 4 Sr at 3.19 to 3.40 Å and 3 Ba at 3.40 to 3.52 Å, where As had 4 Sr at 3.06 to 3.23 Å and 3 Ba at 3.23 to 3.43 Å. At a charge of −1, it has 4 Sr at 3.26 to 3.38 Å and 4 Ba at 3.41 to 3.97 Å, where As had 4 Sr at 3.06 to 3.23 Å and 4 Ba at 3.23 to 4.05 Å.", "The remaining notes are on the crystal's structure and ground state.", "At its size, the gap in r²SCAN+rVV10 is typically 20 to 40% too narrow, by our tests, and can be under half the real one."]}, "run_times": {"this_property": ["Our DFT code, r²SCAN DFPT permittivity and Born charges with their ground state (18 atoms, 40 k-points, 192-point k-mesh for the field's response in a reduced basis): 13 min on 16 vCPUs (Intel Xeon).", "Our DFT code, RPA@r²SCAN dielectric matrix at one q-point with its ground state (18 atoms, 1 k-point, 2,347 empty bands, 100 eV screening cutoff): 43 s on 16 vCPUs (AMD EPYC).", "Our DFT code, DD-RSH-CAM single point (18 atoms, 36 k-points): 5.9 min on 32 vCPUs (AMD EPYC).", "Our DFT code, DD-RSH-CAM's screened stand-in single point with band energies (18 atoms, 36 k-points, bands at 8 k-points): 9.1 min on 32 vCPUs (AMD EPYC).", "Our DFT code, r²SCAN single point (18 atoms, 16 k-points): 13 s on 4 vCPUs (Intel Xeon).", "Our DFT code, r²SCAN single point (18 atoms, 72 k-points): 20 s on 16 vCPUs (Intel Xeon).", "Our DFT code, r²SCAN single point with band energies, 4 runs (18 atoms, 16 k-points): from 10 s (bands at 20 k-points) to 20 s (bands at 55 k-points) on 16 vCPUs (Intel Xeon), summing to 61 s.", "Our DFT code, r²SCAN single point with band energies, 3 runs (18 atoms): from 24 s (16 k-points, bands at 5 k-points) to 43 s (36 k-points, bands at 4 k-points) on 4 vCPUs (Intel Xeon), summing to 92 s.", "Our DFT code, HSE06 single point with band energies (18 atoms, 36 k-points, bands at 7 k-points): 10 min on 32 vCPUs (Intel Xeon).", "Our DFT code, r²SCAN DFPT Γ-point phonons, permittivity and Born charges with their ground state (18 atoms, 40 k-points, 192-point k-mesh for the field's response in a reduced basis): 27 min on 16 vCPUs (Intel Xeon).", "pydefect, finite-size charge corrections, 11 runs: 2 s each on 4 vCPUs (AMD EPYC), summing to 22 s.", "Its runs, timed or not, include those on the perfect crystal, and the semilocal search for the defect's structures."]}}